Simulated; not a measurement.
{"conductor": "PtAl (B20)", "space_group": "P2_13 (198)", "shape": "a free-standing (110) film with both faces ending in Al that, as cut, lies 0.65 Å above the next layer, of Al and Pt", "atoms_in_the_bare_cut's_repeat": "Al36Pt36", "nominal_thickness_nm_at_r²SCAN's_lattice": 3.1, "series": ["The (110) films of PtAl (B20) with both faces ending in Al that, as cut, lies 0.65 Å above the next layer, of Al and Pt", "Conductors' bare films of about 3 nm in thickness"], "about": "The ballistic conductance counts the channels that are open along the current, with the atoms at rest. It's the most that this perfect periodic structure could pass, with ideal contacts, and isn't a resistivity: a real line conducts far less once it's longer than a mean free path, and roughness can scatter its surface's states most.", "method": "Plane-wave PAW DFT in VASP, in r²SCAN, PBEsol and RPBE, at 450 eV, with the datasets Al and Pt, about 15 Å of vacuum and no dipole correction. The structure is r²SCAN's, and in PBEsol and RPBE it's scaled evenly to that method's own bulk volume, without being relaxed again. The self-consistent run, which gives the work function, has a Gaussian smearing of 0.06 eV, and k-points that span 60 Å or more. In its fixed potential we took the bands and their slopes at 108 k-points in r²SCAN. Our own script then continued each level linearly across its cell of that mesh, found the chemical potential at 300 K, and averaged the number of open channels over the electrons' energies. The bulk's values are calculated likewise, along the same direction. The nominal thickness is that of a layer that holds the conductor's atoms at the bulk's mean volume for an atom. The excess energy is at 0 K, over as much of the bulk crystal as its atoms make. 1 fΩ m² is 10⁻¹⁵ Ω m², and one quantum is 77.5 µS.", "structure_found_by": "It's a flat cut through the crystal. It keeps r²SCAN's bulk lattice along its plane, in the shortest repeat. PBEsol relaxed all its atoms, both as cut and from a shaken start with no symmetry. The shaken one ended no lower, to within 17 meV, so r²SCAN then relaxed the other. Longer repeats and other packings weren't searched, so it needn't be the lowest form, and a real film might reconstruct or break up. r²SCAN's relaxation has 0.1 eV of smearing, and k-points that span 40 Å or more. With those it also tried a start with parallel moments and one with mixed signs. No moment of 0.1 μB stayed that lowers the cell by 3 meV, so the final runs start with no spin.", "tests": "Our sums gave free electrons' exact conductance within 1% in one, two and three dimensions, but they can miscount at a node or a small gap, usually upwards, unless the mesh there is very fine. Several metals' bulk conductances are within about 1% of those that a second code, our DFT code, gave by another method, and CoSi's and CuAl2's within 3%. A finer mesh moved most tested bulks' by at most about 1%. In seven films, of Cu, Ru, Mo, NiAl, MoP, CoSi and NbAs, a cutoff of 600 eV, 5 Å more vacuum, denser k-points or a finer mesh for the bands moved r²SCAN's conductance by at most 1.1%, its excess energy by 0.4% and its work function by 0.03 eV (0.7%). ", "lab_check": "The conductance hasn't been checked against measurements. The work functions missed our check, on 24 clean faces of ten elements, in films of 1.5 nm or more, against Derry, Kern and Worth's recommended values (as arXiv:1902.07811 quotes them). On average r²SCAN's were 0.28 eV (5.9%) off, PBEsol's 0.20 eV (4.2%) and RPBE's 0.41 eV (8.7%), mostly too low, where our mark was 5%. Their changes between faces were 38 to 43% off, against a mark of 35%, though about 89% had the right sign.", "results": {"r²SCAN": {"ballistic_conductance_along": {"[001]": {"in_quanta_of_2e2_over_h_per_nm_of_width": 9.69, "per_area_of_the_cross_section_per_fOhm_m2": 0.242, "the_bulk's_per_fOhm_m2": 0.202, "over_the_bulk's": 1.2, "quanta_with_the_chemical_potential_shifted_by_eV": {"-0.2": 11.0, "-0.1": 9.48, "+0.1": 9.42, "+0.2": 8.73}, "conductivity_over_the_bulk's_if_all_states_had_one_lifetime": 0.896}, "[1-10]": {"in_quanta_of_2e2_over_h_per_nm_of_width": 10.9, "per_area_of_the_cross_section_per_fOhm_m2": 0.272, "the_bulk's_per_fOhm_m2": 0.196, "over_the_bulk's": 1.39, "quanta_with_the_chemical_potential_shifted_by_eV": {"-0.2": 12.1, "-0.1": 11.2, "+0.1": 10.6, "+0.2": 9.68}, "conductivity_over_the_bulk's_if_all_states_had_one_lifetime": 1.09}}, "density_of_states_at_the_chemical_potential_per_eV_and_atom_of_the_conductor": 0.212, "the_bulk's_density_of_states": 0.136, "work_function_eV": 4.71, "excess_energy_eV_per_atom": 0.112, "excess_energy_per_nominal_surface_J_m2": 1.92}, "PBEsol": {"lengths_scaled_by": 0.9981, "ballistic_conductance_along": {"[001]": {"in_quanta_of_2e2_over_h_per_nm_of_width": 9.85, "per_area_of_the_cross_section_per_fOhm_m2": 0.246, "the_bulk's_per_fOhm_m2": 0.209, "over_the_bulk's": 1.18, "quanta_with_the_chemical_potential_shifted_by_eV": {"-0.2": 11.5, "-0.1": 9.69, "+0.1": 9.47, "+0.2": 8.78}, "conductivity_over_the_bulk's_if_all_states_had_one_lifetime": 0.883}, "[1-10]": {"in_quanta_of_2e2_over_h_per_nm_of_width": 11.0, "per_area_of_the_cross_section_per_fOhm_m2": 0.275, "the_bulk's_per_fOhm_m2": 0.203, "over_the_bulk's": 1.36, "quanta_with_the_chemical_potential_shifted_by_eV": {"-0.2": 12.5, "-0.1": 11.4, "+0.1": 10.7, "+0.2": 9.66}, "conductivity_over_the_bulk's_if_all_states_had_one_lifetime": 1.07}}, "density_of_states_at_the_chemical_potential_per_eV_and_atom_of_the_conductor": 0.228, "the_bulk's_density_of_states": 0.149, "work_function_eV": 4.69, "excess_energy_eV_per_atom": 0.117, "excess_energy_per_nominal_surface_J_m2": 2.01}, "RPBE": {"lengths_scaled_by": 1.0133, "ballistic_conductance_along": {"[001]": {"in_quanta_of_2e2_over_h_per_nm_of_width": 10.1, "per_area_of_the_cross_section_per_fOhm_m2": 0.25, "the_bulk's_per_fOhm_m2": 0.232, "over_the_bulk's": 1.08, "quanta_with_the_chemical_potential_shifted_by_eV": {"-0.2": 12.3, "-0.1": 10.2, "+0.1": 9.78, "+0.2": 9.03}, "conductivity_over_the_bulk's_if_all_states_had_one_lifetime": 0.826}, "[1-10]": {"in_quanta_of_2e2_over_h_per_nm_of_width": 11.3, "per_area_of_the_cross_section_per_fOhm_m2": 0.278, "the_bulk's_per_fOhm_m2": 0.226, "over_the_bulk's": 1.23, "quanta_with_the_chemical_potential_shifted_by_eV": {"-0.2": 12.9, "-0.1": 11.7, "+0.1": 10.9, "+0.2": 9.65}, "conductivity_over_the_bulk's_if_all_states_had_one_lifetime": 0.986}}, "density_of_states_at_the_chemical_potential_per_eV_and_atom_of_the_conductor": 0.249, "the_bulk's_density_of_states": 0.185, "work_function_eV": 4.53, "excess_energy_eV_per_atom": 0.095, "excess_energy_per_nominal_surface_J_m2": 1.58}}, "agreement_on_the_conductance_per_area": {"[001]": {"range_across_methods_as_percent_of_their_mean": 3, "it_is": "above the bulk's in every method"}, "[1-10]": {"range_across_methods_as_percent_of_their_mean": 2, "it_is": "above the bulk's in every method"}}, "inside_the_film": {"about": "In r²SCAN. The shares of the conductance along [001] weigh each state by its projections on the atoms' spheres, which favour d orbitals.", "layers": 54, "spacings_of_the_top_layers_in_the_bulk_and_here_A": [[0.649, 0.554], [0.656, 0.6], [0.413, 0.278]], "percent_of_the_conductance_by_layer_from_the_top": [["Al", 1.1], ["AlPt", 4.8], ["Pt", 4.4], ["Pt", 3.2], ["AlPt", 3.8], ["Al", 0.5], ["Al", 0.4], ["AlPt", 3.0], ["Pt", 3.0], ["Pt", 2.8], ["AlPt", 2.6], ["Al", 0.3], ["Al", 0.3], ["AlPt", 2.3], ["Pt", 2.0], ["Pt", 1.9], ["AlPt", 2.0], ["Al", 0.2], ["Al", 0.2], ["AlPt", 1.9], ["Pt", 1.7], ["Pt", 1.6], ["AlPt", 1.8], ["Al", 0.2], ["Al", 0.2], ["AlPt", 1.9], ["Pt", 1.7], ["Pt", 1.7], ["AlPt", 1.9], ["Al", 0.2], ["Al", 0.2], ["AlPt", 1.8], ["Pt", 1.6], ["Pt", 1.7], ["AlPt", 1.9], ["Al", 0.2], ["Al", 0.2], ["AlPt", 2.0], ["Pt", 1.9], ["Pt", 2.0], ["AlPt", 2.3], ["Al", 0.3], ["Al", 0.3], ["AlPt", 2.6], ["Pt", 2.8], ["Pt", 3.0], ["AlPt", 3.0], ["Al", 0.4], ["Al", 0.5], ["AlPt", 3.8], ["Pt", 3.2], ["Pt", 4.4], ["AlPt", 4.8], ["Al", 1.1]], "surface_states": {"about": "States with over three quarters of their weight within 5 Å of the outermost atoms. We haven't tested which of them are topological.", "percent_of_the_conductance": 11, "percent_of_the_atoms_that_lie_there": 33}}, "structure_in_r²SCAN": {"repeat_A": [[4.8774, 0.0, 0.0], [0.0, 6.8977, 0.0]], "currents'_directions": {"[001]": [1.0, 0.0, 0.0], "[1-10]": [0.0, 1.0, 0.0]}, "atoms_A": [["Al", 6.632, 1.649, 7.692], ["Pt", 4.176, 1.046, 8.238], ["Al", 5.57, 5.805, 8.254], ["Pt", 7.995, 5.255, 8.846], ["Pt", 5.601, 3.46, 9.124], ["Pt", 6.56, 0.674, 10.015], ["Al", 8.074, 2.879, 9.765], ["Al", 4.108, -0.012, 10.551], ["Al", 6.557, 5.136, 10.94], ["Pt", 4.126, 4.509, 11.619], ["Al", 5.617, 2.392, 11.6], ["Pt", 8.066, 1.737, 12.237], ["Pt", 5.632, -0.005, 12.697], ["Pt", 6.572, 4.106, 13.318], ["Al", 8.074, 6.259, 13.334], ["Al", 4.126, 3.447, 13.98], ["Al", 6.563, 1.723, 14.401], ["Pt", 4.121, 1.072, 15.045], ["Al", 5.637, 5.818, 15.062], ["Pt", 8.072, 5.167, 15.703], ["Pt", 5.637, 3.441, 16.117], ["Pt", 6.564, 0.651, 16.773], ["Al", 8.079, 2.796, 16.777], ["Al", 4.12, -0.001, 17.422], ["Al", 6.559, 5.171, 17.849], ["Pt", 4.123, 4.518, 18.496], ["Al", 5.642, 2.372, 18.5], ["Pt", 8.079, 1.724, 19.148], ["Pt", 5.637, -0.002, 19.564], ["Pt", 6.563, 4.101, 20.218], ["Al", 8.078, 6.248, 20.219], ["Al", 4.121, 3.447, 20.868], ["Al", 6.559, 1.723, 21.29], ["Pt", 4.124, 1.069, 21.939], ["Al", 5.641, 5.823, 21.941], ["Pt", 8.078, 5.173, 22.592], ["Pt", 5.639, 3.45, 23.008], ["Pt", 6.563, 0.655, 23.661], ["Al", 8.08, 2.799, 23.659], ["Al", 4.12, 0.001, 24.31], ["Al", 6.559, 5.175, 24.732], ["Pt", 4.124, 4.521, 25.382], ["Al", 5.64, 2.374, 25.381], ["Pt", 8.076, 1.726, 26.036], ["Pt", 5.64, 0.0, 26.452], ["Pt", 6.562, 4.104, 27.104], ["Al", 8.081, 6.25, 27.1], ["Al", 4.12, 3.451, 27.751], ["Al", 6.559, 1.726, 28.178], ["Pt", 4.125, 1.074, 28.827], ["Al", 5.64, 5.827, 28.823], ["Pt", 8.076, 5.181, 29.483], ["Pt", 5.633, 3.455, 29.897], ["Pt", 6.56, 0.652, 30.555], ["Al", 8.075, 2.804, 30.538], ["Al", 4.125, 0.001, 31.199], ["Al", 6.565, 5.175, 31.62], ["Pt", 4.133, 4.516, 32.282], ["Al", 5.635, 2.363, 32.266], ["Pt", 8.071, 1.729, 32.903], ["Pt", 5.628, -0.012, 33.363], ["Pt", 6.565, 4.113, 33.981], ["Al", 8.056, 6.23, 34.0], ["Al", 4.119, 3.486, 34.66], ["Al", 6.546, 1.736, 35.049], ["Pt", 4.121, 1.051, 35.585], ["Al", 5.635, 5.743, 35.835], ["Pt", 8.04, 5.162, 36.476], ["Pt", 5.556, 3.367, 36.754], ["Pt", 6.615, 0.679, 37.362], ["Al", 8.009, 2.817, 37.346], ["Al", 4.194, 0.076, 37.908]]}, "run_times": ["r²SCAN relaxation of a bulk crystal, in VASP, 2 runs (8 atoms): 48 to 188 s each on 16 vCPUs (AMD EPYC).", "r²SCAN bands of a bulk crystal, in VASP (8 atoms): 1,477 s on 32 vCPUs (AMD EPYC).", "PBEsol relaxation of a bulk crystal, in VASP, 2 runs (8 atoms): 23 to 57 s each on 16 vCPUs (AMD EPYC, Intel Xeon).", "PBEsol bands of a bulk crystal, in VASP (8 atoms): 867 s on 32 vCPUs (Intel Xeon).", "RPBE relaxation of a bulk crystal, in VASP, 2 runs (8 atoms): 16 to 48 s each on 16 vCPUs (Intel Xeon).", "RPBE bands of a bulk crystal, in VASP (8 atoms): 452 s on 32 vCPUs (AMD EPYC).", "PBEsol relaxation of a film, in VASP, 2 runs (72 atoms): 7,572 to 30,479 s each on 32 vCPUs (AMD EPYC, Intel Xeon).", "r²SCAN relaxation of a film, in VASP (72 atoms): 10,093 s on 32 vCPUs (Intel Xeon).", "r²SCAN single point of a film, in VASP, 2 runs (72 atoms): 6,964 to 26,287 s each on 32 vCPUs (Intel Xeon).", "r²SCAN bands of a film, in VASP (72 atoms): 19,658 s on 32 vCPUs (Intel Xeon).", "r²SCAN single point of a bulk crystal, in VASP (8 atoms): 705 s on 16 vCPUs (AMD EPYC).", "PBEsol bands of a film, in VASP (72 atoms): 16,561 s on 32 vCPUs (Intel Xeon).", "PBEsol single point of a bulk crystal, in VASP (8 atoms): 178 s on 16 vCPUs (AMD EPYC).", "RPBE bands of a film, in VASP (72 atoms): 12,305 s on 32 vCPUs (AMD EPYC).", "RPBE single point of a bulk crystal, in VASP (8 atoms): 306 s on 16 vCPUs (AMD EPYC)."]}